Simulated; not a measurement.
{"formula": "NbMoAl6", "space_group": "P4/mmm", "property": "Bader charges", "method": {"name": "r²SCAN, with Bader's analysis of the density", "program": "our DFT code", "known_error": "In our tests on over 100 crystals, our DFT code's and VASP's mean charges of an element differed by 0.01 e in the median, and by about 0.3 e at most, in perchlorates, where our DFT code's match a calculation with all the electrons."}, "notes": ["Sites are numbered by element in the order of the structure's list, and are given only where an element's atoms differ by 0.05 e or more.", "A range is over the atoms of one site, which the magnetic order or its distortion makes unlike.", "A Bader charge is not an oxidation state: in a salt it's usually smaller, and in an alloy it also counts how the atoms share the space.", "Our own script averages the atoms' charges, and gives any maximum of the density on a bond between two like atoms of a non-metal or metalloid to those atoms.", "Electrons between the atoms, as in an electride, count as an atom's unless the density has a maximum there.", "The remaining notes are on the crystal's structure and ground state.", "r²SCAN can give a metal moments that are too large, or that the real one lacks, and can choose the wrong order."], "caution": "The crystal's structure or ground state is in some doubt; see the notes after the results.", "structure": {"cell": {"a": 3.823, "c": 8.415}, "sites": [["Nb", "1a", 0, 0, 0], ["Mo", "1d", 0.5, 0.5, 0.5], ["Al", "1b", 0, 0, 0.5], ["Al", "1c", 0.5, 0.5, 0], ["Al", "4i", 0, 0.5, 0.2546]], "relaxed_in": "r²SCAN", "starting_structure": "a calculated one from the Materials Project"}, "values": {"mean_charges_e": {"Nb": -0.61, "Mo": -2.14, "Al": 0.46}, "charges_of_unlike_sites_e": {"Al1": 0.85, "Al2": 0.3, "Al3": {"from": 0.36, "to": 0.44}}, "mean_basin_volumes_Å3": {"Nb": 20.8, "Mo": 26.0, "Al": 12.7}}, "ground_state": {"method": "r²SCAN", "program": "our DFT code", "energy_above_hull_meV_per_atom": 20, "magnetic_order": "antiferromagnetic"}, "notes_on_the_results": {"notes": ["The remaining notes are on the crystal's structure and ground state.", "In its magnetic order, a distortion strains the crystal by up to 1.7%, which is averaged out in the structure that is given."]}, "run_times": {"this_property": ["Our DFT code, r²SCAN single point with Bader charges (16 atoms, 360 k-points, spin-polarised): 38 s on 16 vCPUs (AMD EPYC)."]}}